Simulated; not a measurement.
{"formula": "Tl2PaBr4Cl2", "space_group": "C2/m", "property": "effective masses", "method": {"name": "r²SCAN+rVV10 without spin–orbit coupling or phonons, as the bare bands' conductivity masses, averaged over each edge's carriers at 300 K", "program": "The DFT code and BoltzTraP2 26.3.1"}, "notes": ["A carrier's mass is the harmonic mean over directions.", "The distance to the next band is the least at one k-point, among the states within 0.1 eV of the edge.", "A density-of-states mass is that of one band with both spins which would hold as many carriers.", "The moments are held in their order, which a real crystal may have lost at 300 K. Another order, even of nearly the same energy, can halve or double a heavy mass.", "Values are capped at 50 mₑ. A heavier mass is only rough, and the interpolation's noise can make it far too light.", "In reality an actinide's 5f bands are much changed by spin–orbit coupling and by correlation, which are left out, so the figures for any edge that is made of them are only a rough guide.", "Coordinates of k are in the reciprocal axes of the conventional cell.", "The remaining notes are on the crystal's structure and ground state.", "Few compounds of Pa have been made, so a missing competing phase is likelier than usual.", "A partly filled 5f shell has several states in r²SCAN, and a calculation can end in one that is up to 0.1 eV per atom above the lowest, with another gap and another ranking of the magnetic orders.", "r²SCAN puts the filled 5f levels of protactinium too high and the empty ones too low, so the real gap may be much wider than r²SCAN's, as it was by 1.5 to 2 eV in our tests of three dioxides.", "With spin–orbit coupling a gap in r²SCAN+rVV10 is usually too narrow, so it needn't be nearer the real one than the gap without.", "r²SCAN+rVV10 can choose the wrong magnetic order, or give one to a crystal that really has none."], "caution": "Some of these results are doubtful; see the notes after them.", "values": {"electron_mass_mₑ": 6.5, "electron_masses_by_direction_mₑ": {"along b": 4.7, "at 6° from [10−1]": 5.8, "at 25° from the normal to the ab plane": 12}, "electron_density_of_states_mass_mₑ": 4.3, "effective_density_of_conduction_states_at_300_K_per_cm3": 2.3e+20, "conduction_bottom_at": "zone-boundary point k = (1, 0, −0.5)", "distance_to_the_next_conduction_band_of_its_spin_eV": 0.01, "distance_to_the_conduction_bottom_of_the_other_spin_eV": 0.2, "hole_mass_mₑ": "over 50", "hole_masses_by_direction_mₑ": {"at 3° from the normal to the ab plane": 47, "along b": 50, "at 3° from a": "over 50"}, "hole_density_of_states_mass_mₑ": 11, "effective_density_of_valence_states_at_300_K_per_cm3": 9.3e+20, "valence_top_at": "Γ", "distance_to_the_next_valence_band_of_its_spin_eV": 2.43, "distance_to_the_valence_top_of_the_other_spin_eV": 2.48}, "structure": {"cell": {"a": 12.714, "b": 7.567, "c": 7.736, "beta": 127.74}, "sites": [["Tl", "4i", 0.2427, 0, 0.7416], ["Pa", "2a", 0, 0, 0], ["Br", "8j", 0.0453, 0.2572, 0.7913], ["Cl", "4i", 0.2527, 0, 0.3332]], "relaxed_in": "r²SCAN+rVV10", "starting_structure": "a calculated one from the Alexandria database"}, "ground_state": {"method": "r²SCAN+rVV10", "program": "dft", "energy_above_hull_meV_per_atom": 8, "magnetic_order": "ferromagnetic", "kind_of_order_is_decided_in_this_method": false}, "notes_on_the_results": {"notes": ["Holes, whose edge lies at Γ: 46.9 mₑ at 3° from the normal to the ab plane, 49.7 along b and 97 at 3° from a, with a harmonic mean of 58. Their density-of-states mass, that of one band with both spins which would hold as many carriers as all their valleys do, is 11.1 mₑ. At the edge's own wavevector, the next band of its spin lies 2.53 eV lower. Among the states within 0.1 eV of the edge, that vertical distance falls to about 2.43 eV. The other spin's edge lies about 2.48 eV lower.", "HSE06 puts the conduction bottom at zone-boundary point k = (1, 0, 0), so the electrons' masses may differ from these.", "The gap of these bands, 1.16 eV, is well under HSE06's, 2.76, so their edges may be other states than the real ones, or have other shapes.", "The remaining notes are on the crystal's structure and ground state.", "The crystal's relaxation moved far from the starting structure.", "The ground state's moments on protactinium are the spins alone, without the orbital moments that spin–orbit coupling brings. The real moments on protactinium, and their order, may be quite different, or they may vanish.", "The magnetic order is undecided, since the lowest states are too close to rank with confidence. The spins lie 7.4 Å or more apart and hardly couple, so they would be paramagnetic at all but the lowest temperatures.", "The gap depends on the order: in r²SCAN+rVV10 and on the same k-points, another state, with opposed spins and no net moment, has a gap that is 0.08 eV wider."], "on_the_method": {"known_error": "We have no test on magnets or on bands as narrow as its electrons' and holes', whose masses depend strongly on the functional, and whose real carriers often hop as small polarons."}}, "run_times": {"this_property": ["r²SCAN+rVV10 single point with band energies, 5 runs (9 atoms, 128 k-points, spin-polarised): from 14 s (bands at 320 k-points) to 42 s (bands at 294 k-points) on 16 vCPUs, summing to 2.1 min.", "BoltzTraP2, band interpolation and Boltzmann transport (9 atoms, 10 bands, 316 irreducible k-points): 5 s on 4 vCPUs (AMD EPYC).", "Together these used 35 vCPU-minutes."]}}